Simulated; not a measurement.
{"formula": "ScTi6Sn4", "space_group": "R-3m", "property": "electric field gradients and quadrupole couplings", "method": {"name": "r²SCAN", "program": "dft", "known_error": "In our tests on 74 crystals, none a known magnet or with a U, 83 quadrupole couplings lay typically 10% from the measured ones, but small ones can be far off, and in four salts with nearly degenerate d orbitals Fe's Mössbauer splittings were mostly 1.6 to 3 times too large."}, "notes": ["The gradients are for atoms at rest. Vzz is the tensor's principal value of largest size. A coupling is the size of eQVzz/h, for the isotope's tabulated quadrupole moment Q (Stone, IAEA, INDC(NDS)-0833, 2021). A site's number counts its element's sites in the structure's order.", "Spin–orbit coupling is left out, which can move the gradients at and beside Sn. In our tests it moved some heavy elements' by next to nothing, and Bi's in Bi₂Se₃ by over half.", "The gradients are those of the magnetic state, whose order, uneven filling of the orbitals or slight distortion can give a site a gradient or an asymmetry that the structure's symmetry forbids. Where it makes a site's atoms differ, the largest is given. An NQR line leaves out the hyperfine field of that order, which would split it.", "The remaining notes are on the crystal's structure and ground state.", "r²SCAN can give a metal moments that are too large, or that the real one lacks, and can choose the wrong order."], "caution": "Some of these results are doubtful; see the notes after them.", "values": {"sites": {"Sc": {"Vzz_1e21_V_per_m2": -2.48, "asymmetry": 0.0, "Vzz_axis": "along c (towards a neighbouring Sn)", "isotope": "45Sc", "quadrupole_coupling_size_MHz": 13.2, "highest_NQR_line_MHz": 2.82}, "Ti": {"Vzz_1e21_V_per_m2": -3.58, "asymmetry": 0.03, "isotope": "49Ti", "quadrupole_coupling_size_MHz": 21.4, "highest_NQR_line_MHz": 4.59}, "Sn1": {"Vzz_1e21_V_per_m2": -1.96, "asymmetry": 0.0}, "Sn2": {"Vzz_1e21_V_per_m2": -20.7, "asymmetry": 0.0}}}, "structure": {"cell": {"a": 5.772, "c": 22.576}, "sites": [["Sc", "3a", 0, 0, 0], ["Ti", "18h", 0.1618, 0.8382, 0.4384], ["Sn", "6c", 0, 0, 0.1257], ["Sn", "6c", 0, 0, 0.3321]], "relaxed_in": "r²SCAN", "starting_structure": "a calculated one from the Open Quantum Materials Database"}, "ground_state": {"method": "r²SCAN", "program": "dft", "energy_above_hull_meV_per_atom": 0, "magnetic_order": "ferromagnetic", "kind_of_order_is_decided_in_this_method": false}, "notes_on_the_results": {"notes": ["At Ti, Sn1 and Sn2, a coarser mesh of k-points may change the gradient by up to a quarter, or by 0.04 × 10²¹ V/m² where it is small.", "The remaining notes are on the crystal's structure and ground state.", "The magnetic order is undecided, since the lowest states are too close to rank with confidence."]}, "run_times": {"this_property": ["r²SCAN single point with electric field gradients, 2 runs (11 atoms, spin-polarised): 26 s (500 k-points) and 48 s (1,323 k-points) on 16 vCPUs (AMD EPYC)."]}}